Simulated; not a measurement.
{"series": "A free film of a compound in the phase tetragonal (P4₂/nmc) with (110) faces, 4 layers of cations thick, at its crystal's own lattice, bare", "what_changes": "the compound", "about": "These values are gathered from the members' own records, and the series may have further members that aren't given here. A pair of members is compared in the methods that have both. The methods disagree on it if two put it in opposite orders, each by more than any stated margin, and it's otherwise too close to tell if one is within that margin. Signs are counted likewise. A percentage is null where the mean size is within the margin. Agreement between methods doesn't show that they're right.", "quantities": [{"quantity": "the mean surface energy of its two faces, in J/m²", "methods_and_checks": ["Single points, in VASP unless another code is named, on r²SCAN+rVV10 structures that the learned potential PET-MAD searched, at 0 K with static nuclei. One-shot HSE06 is HSE06's energy and levels on r²SCAN+rVV10's orbitals, without self-consistency. r²SCAN+rVV10's bare surface energies, as means over Wulff shapes, against 17 measured on oxides, nearly all by calorimetry on powders: 28% off on average (our mark is 25%), and 7 are too large in size; the changes between them are 79% off (mark 50%), and 37 of 49 go the right way. This missed our marks. The measurements disagree too: monoclinic ZrO2 has 3.45 J/m² by its heat of solution (Radha et al., 2009), and 1.93 by that of adsorbing water (Drazin and Castro, 2015). r²SCAN+rVV10's shifts of the outer atoms, against 18 from diffraction on TiO2, Al2O3, MgO and ZnO: 64% off on average (our mark is 40%), and 12 are too large in size; 16 of 18 have the right sign. This missed our marks. A search with twice the effort, from another seed, found a lower form, by over 0.02 J/m², in 0 of 40 bare films that keep their phase. The largest gain was 0.00 J/m², or 0% of their mean surface energy. The records give the forms so found, but a film with no such start may have missed as much."], "members": [{"member": "HfO2", "note": "It keeps its phase only while its symmetry is held.", "r²SCAN+rVV10": 2.519, "r²SCAN": 2.238, "PBEsol": 2.147, "LDA": 2.469, "one-shot HSE06": 2.101, "HSE06": 2.096}, {"member": "ZrO2", "note": "It keeps its phase only while its symmetry is held.", "r²SCAN+rVV10": 2.355, "r²SCAN": 2.098, "PBEsol": 2.031, "LDA": 2.349, "one-shot HSE06": 2.006, "HSE06": 2.005}, {"member": "Hf0.5Zr0.5O2", "note": "It keeps its phase only while its symmetry is held.", "r²SCAN+rVV10": 2.405, "r²SCAN": 2.136, "PBEsol": 2.066, "LDA": 2.389, "one-shot HSE06": 2.027, "HSE06": 2.024}], "agreement": {"margin": 0.02, "all methods": {"on_each_member's_sign": {"agree": 3, "disagree": 0}, "on_each_pair's_order": {"agree": 2, "disagree": 0, "too_close_to_tell": 1}}, "r²SCAN against r²SCAN+rVV10": {"on_each_member's_sign": {"agree": 3, "disagree": 0}, "on_each_pair's_order": {"agree": 3, "disagree": 0}, "mean_difference": -0.269, "mean_absolute_difference_as_percent_of_the_mean_size": 11.1, "mean_absolute_difference_in_changes_between_members_as_percent_of_their_mean_size": 14.6}, "PBEsol against r²SCAN+rVV10": {"on_each_member's_sign": {"agree": 3, "disagree": 0}, "on_each_pair's_order": {"agree": 3, "disagree": 0}, "mean_difference": -0.345, "mean_absolute_difference_as_percent_of_the_mean_size": 14.2, "mean_absolute_difference_in_changes_between_members_as_percent_of_their_mean_size": 29.3}, "LDA against r²SCAN+rVV10": {"on_each_member's_sign": {"agree": 3, "disagree": 0}, "on_each_pair's_order": {"agree": 3, "disagree": 0}, "mean_difference": -0.024, "mean_absolute_difference_as_percent_of_the_mean_size": 1.0, "mean_absolute_difference_in_changes_between_members_as_percent_of_their_mean_size": 26.8}, "one-shot HSE06 against r²SCAN+rVV10": {"on_each_member's_sign": {"agree": 3, "disagree": 0}, "on_each_pair's_order": {"agree": 3, "disagree": 0}, "mean_difference": -0.382, "mean_absolute_difference_as_percent_of_the_mean_size": 15.7, "mean_absolute_difference_in_changes_between_members_as_percent_of_their_mean_size": 42.1}, "HSE06 against r²SCAN+rVV10": {"on_each_member's_sign": {"agree": 3, "disagree": 0}, "on_each_pair's_order": {"agree": 2, "disagree": 0, "too_close_to_tell": 1}, "mean_difference": -0.385, "mean_absolute_difference_as_percent_of_the_mean_size": 15.9, "mean_absolute_difference_in_changes_between_members_as_percent_of_their_mean_size": 44.5}}}, {"quantity": "the film's energy over the compound's usual crystal, in meV per cation", "methods_and_checks": ["Single points, in VASP unless another code is named, on r²SCAN+rVV10 structures that the learned potential PET-MAD searched, at 0 K with static nuclei. One-shot HSE06 is HSE06's energy and levels on r²SCAN+rVV10's orbitals, without self-consistency. r²SCAN+rVV10's bare surface energies, as means over Wulff shapes, against 17 measured on oxides, nearly all by calorimetry on powders: 28% off on average (our mark is 25%), and 7 are too large in size; the changes between them are 79% off (mark 50%), and 37 of 49 go the right way. This missed our marks. The measurements disagree too: monoclinic ZrO2 has 3.45 J/m² by its heat of solution (Radha et al., 2009), and 1.93 by that of adsorbing water (Drazin and Castro, 2015). r²SCAN+rVV10's shifts of the outer atoms, against 18 from diffraction on TiO2, Al2O3, MgO and ZnO: 64% off on average (our mark is 40%), and 12 are too large in size; 16 of 18 have the right sign. This missed our marks. A search with twice the effort, from another seed, found a lower form, by over 0.02 J/m², in 0 of 40 bare films that keep their phase. The largest gain was 0.00 J/m², or 0% of their mean surface energy. The records give the forms so found, but a film with no such start may have missed as much."], "members": [{"member": "HfO2", "note": "It keeps its phase only while its symmetry is held.", "r²SCAN+rVV10": 1149.8, "r²SCAN": 1055.7, "PBEsol": 1006.1, "LDA": 1116.3, "one-shot HSE06": 1007.8, "HSE06": 1005.2}, {"member": "ZrO2", "note": "It keeps its phase only while its symmetry is held.", "r²SCAN+rVV10": 1033.0, "r²SCAN": 945.9, "PBEsol": 917.0, "LDA": 1024.3, "one-shot HSE06": 924.7, "HSE06": 923.2}, {"member": "Hf0.5Zr0.5O2", "note": "It keeps its phase only while its symmetry is held.", "r²SCAN+rVV10": 1079.2, "r²SCAN": 988.1, "PBEsol": 952.2, "LDA": 1062.5, "one-shot HSE06": 955.6, "HSE06": 953.1}], "agreement": {"margin": 3.0, "all methods": {"on_each_member's_sign": {"agree": 3, "disagree": 0}, "on_each_pair's_order": {"agree": 3, "disagree": 0}}, "r²SCAN against r²SCAN+rVV10": {"on_each_member's_sign": {"agree": 3, "disagree": 0}, "on_each_pair's_order": {"agree": 3, "disagree": 0}, "mean_difference": -90.8, "mean_absolute_difference_as_percent_of_the_mean_size": 8.3, "mean_absolute_difference_in_changes_between_members_as_percent_of_their_mean_size": 6.0}, "PBEsol against r²SCAN+rVV10": {"on_each_member's_sign": {"agree": 3, "disagree": 0}, "on_each_pair's_order": {"agree": 3, "disagree": 0}, "mean_difference": -129.0, "mean_absolute_difference_as_percent_of_the_mean_size": 11.9, "mean_absolute_difference_in_changes_between_members_as_percent_of_their_mean_size": 23.7}, "LDA against r²SCAN+rVV10": {"on_each_member's_sign": {"agree": 3, "disagree": 0}, "on_each_pair's_order": {"agree": 3, "disagree": 0}, "mean_difference": -19.6, "mean_absolute_difference_as_percent_of_the_mean_size": 1.8, "mean_absolute_difference_in_changes_between_members_as_percent_of_their_mean_size": 21.2}, "one-shot HSE06 against r²SCAN+rVV10": {"on_each_member's_sign": {"agree": 3, "disagree": 0}, "on_each_pair's_order": {"agree": 3, "disagree": 0}, "mean_difference": -125.0, "mean_absolute_difference_as_percent_of_the_mean_size": 11.5, "mean_absolute_difference_in_changes_between_members_as_percent_of_their_mean_size": 28.9}, "HSE06 against r²SCAN+rVV10": {"on_each_member's_sign": {"agree": 3, "disagree": 0}, "on_each_pair's_order": {"agree": 3, "disagree": 0}, "mean_difference": -127.0, "mean_absolute_difference_as_percent_of_the_mean_size": 11.7, "mean_absolute_difference_in_changes_between_members_as_percent_of_their_mean_size": 29.8}}}, {"quantity": "the film's gap, in eV", "methods_and_checks": ["Single points, in VASP unless another code is named, on r²SCAN+rVV10 structures that the learned potential PET-MAD searched, at 0 K with static nuclei. One-shot HSE06 is HSE06's energy and levels on r²SCAN+rVV10's orbitals, without self-consistency. The crystals' ionisation energies in HSE06, one-shot or self-consistent, against 9 from photoemission on oxides and GaN: 7% off on average (our mark is 10%), and 3 are too large in size; the changes between them are 71% off (mark 50%), and 24 of 27 go the right way. This missed our marks. A search with twice the effort, from another seed, found a lower form, by over 0.02 J/m², in 0 of 40 bare films that keep their phase. The largest gain was 0.00 J/m², or 0% of their mean surface energy. The records give the forms so found, but a film with no such start may have missed as much. One-shot gaps are wider than self-consistent ones by 10% in TiO2, 32% in CeO2, and within 5% of them in our other compounds that had both."], "members": [{"member": "HfO2", "note": "It keeps its phase only while its symmetry is held.", "r²SCAN+rVV10": 3.74, "one-shot HSE06": 4.92, "HSE06": 4.79}, {"member": "ZrO2", "note": "It keeps its phase only while its symmetry is held.", "r²SCAN+rVV10": 3.49, "one-shot HSE06": 4.7, "HSE06": 4.58}, {"member": "Hf0.5Zr0.5O2", "note": "It keeps its phase only while its symmetry is held.", "r²SCAN+rVV10": 3.51, "one-shot HSE06": 4.74, "HSE06": 4.6}], "agreement": {"margin": 0.05, "all methods": {"on_each_member's_sign": {"agree": 3, "disagree": 0}, "on_each_pair's_order": {"agree": 2, "disagree": 0, "too_close_to_tell": 1}}, "one-shot HSE06 against r²SCAN+rVV10": {"on_each_member's_sign": {"agree": 3, "disagree": 0}, "on_each_pair's_order": {"agree": 2, "disagree": 0, "too_close_to_tell": 1}, "mean_difference": 1.21, "mean_absolute_difference_as_percent_of_the_mean_size": 33.7, "mean_absolute_difference_in_changes_between_members_as_percent_of_their_mean_size": 20.0}, "HSE06 against r²SCAN+rVV10": {"on_each_member's_sign": {"agree": 3, "disagree": 0}, "on_each_pair's_order": {"agree": 2, "disagree": 0, "too_close_to_tell": 1}, "mean_difference": 1.08, "mean_absolute_difference_as_percent_of_the_mean_size": 30.1, "mean_absolute_difference_in_changes_between_members_as_percent_of_their_mean_size": 16.0}}}, {"quantity": "the crystal's ionisation energy through the film's faces, as their mean, in eV", "methods_and_checks": ["Single points, in VASP unless another code is named, on r²SCAN+rVV10 structures that the learned potential PET-MAD searched, at 0 K with static nuclei. One-shot HSE06 is HSE06's energy and levels on r²SCAN+rVV10's orbitals, without self-consistency. The crystals' ionisation energies in HSE06, one-shot or self-consistent, against 9 from photoemission on oxides and GaN: 7% off on average (our mark is 10%), and 3 are too large in size; the changes between them are 71% off (mark 50%), and 24 of 27 go the right way. This missed our marks. A search with twice the effort, from another seed, found a lower form, by over 0.02 J/m², in 0 of 40 bare films that keep their phase. The largest gain was 0.00 J/m², or 0% of their mean surface energy. The records give the forms so found, but a film with no such start may have missed as much. One-shot gaps are wider than self-consistent ones by 10% in TiO2, 32% in CeO2, and within 5% of them in our other compounds that had both."], "members": [{"member": "HfO2", "note": "It keeps its phase only while its symmetry is held.", "r²SCAN+rVV10": 8.35, "one-shot HSE06": 9.06, "HSE06": 9.09}, {"member": "ZrO2", "note": "It keeps its phase only while its symmetry is held.", "r²SCAN+rVV10": 8.17, "one-shot HSE06": 8.89, "HSE06": 8.92}, {"member": "Hf0.5Zr0.5O2", "note": "It keeps its phase only while its symmetry is held.", "r²SCAN+rVV10": 8.32, "one-shot HSE06": 9.03, "HSE06": 9.05}], "agreement": {"margin": 0.05, "all methods": {"on_each_member's_sign": {"agree": 3, "disagree": 0}, "on_each_pair's_order": {"agree": 2, "disagree": 0, "too_close_to_tell": 1}}, "one-shot HSE06 against r²SCAN+rVV10": {"on_each_member's_sign": {"agree": 3, "disagree": 0}, "on_each_pair's_order": {"agree": 2, "disagree": 0, "too_close_to_tell": 1}, "mean_difference": 0.713, "mean_absolute_difference_as_percent_of_the_mean_size": 8.6, "mean_absolute_difference_in_changes_between_members_as_percent_of_their_mean_size": 5.6}, "HSE06 against r²SCAN+rVV10": {"on_each_member's_sign": {"agree": 3, "disagree": 0}, "on_each_pair's_order": {"agree": 2, "disagree": 0, "too_close_to_tell": 1}, "mean_difference": 0.74, "mean_absolute_difference_as_percent_of_the_mean_size": 8.9, "mean_absolute_difference_in_changes_between_members_as_percent_of_their_mean_size": 11.1}}}, {"quantity": "the mean surface stress, in N/m", "methods_and_checks": ["Single points, in VASP unless another code is named, on r²SCAN+rVV10 structures that the learned potential PET-MAD searched, at 0 K with static nuclei. One-shot HSE06 is HSE06's energy and levels on r²SCAN+rVV10's orbitals, without self-consistency. It hasn't been checked against measurements. A search with twice the effort, from another seed, found a lower form, by over 0.02 J/m², in 0 of 40 bare films that keep their phase. The largest gain was 0.00 J/m², or 0% of their mean surface energy. The records give the forms so found, but a film with no such start may have missed as much."], "members": [{"member": "HfO2", "note": "It keeps its phase only while its symmetry is held.", "r²SCAN+rVV10": 4.32}, {"member": "ZrO2", "note": "It keeps its phase only while its symmetry is held.", "r²SCAN+rVV10": 4.02}, {"member": "Hf0.5Zr0.5O2", "note": "It keeps its phase only while its symmetry is held.", "r²SCAN+rVV10": 4.2}]}]}